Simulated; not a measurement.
{"formula": "CrO2", "space_group": "P4_2/mnm", "property": "relaxed structure and ground state", "method": {"name": "PBEsol", "program": "dft", "in_general": "The crystal is relaxed with density functional theory in a plane-wave PAW code, using PBEsol, a GGA functional, with spin. DFT starts from a learned potential's guess (PET-MAD or PET-OMat) where that lies near the starting structure, and from the starting structure too where the guess goes far. A few collinear magnetic orders are tried wherever a moment survives, and the relaxation keeps the starting symmetry unless such an order lowers it. All this is at 0 K, for perfectly ordered crystals, without zero-point energy, spin–orbit coupling, a Hubbard U or long-range dispersion forces.", "caveats": ["The ground state's runs didn't search the filling of the open d or f shell, so a state of lower energy, perhaps with a gap, may have been missed."]}, "structure": {"cell": {"a": 4.392, "c": 2.887}, "sites": [["Cr", "2a", 0, 0, 0], ["O", "4f", 0.3033, 0.3033, 0]], "relaxed_in": "PBEsol", "starting_structure": "a measured one from the Crystallography Open Database", "before_relaxation": {"space_group": "P4_2/mnm", "cell": {"a": 4.421, "c": 2.917}, "sites": [["Cr", "2a", 0, 0, 0], ["O", "4f", 0.301, 0.301, 0]]}}, "values": {"volume_Å3_per_atom": 9.28, "density_g_per_cm3": 5.01, "formation_energy_eV_per_atom": -1.97, "band_gap_eV": 0.0, "magnetic_order": "ferromagnetic", "net_spin_moment_μB_per_formula_unit": 2.0, "largest_atomic_spin_moment_μB": 1.7}, "measured": ["Measured at an unlisted temperature: a = 4.421 Å and c = 2.917 Å (Baur and Khan, Acta Crystallographica B, 1971; COD 9007540). The relaxed volume is 2.3% smaller. In the measured cell, the relaxed fractional coordinates put every atom within 0.02 Å of its measured place."], "notes_on_the_results": {"notes": ["Relaxed CrO₂: space group P4_2/mnm, 6 atoms in the primitive cell, 9.28 Å³ per atom, 5.01 g/cm³", "Neighbours: Cr has 6 O (2 at 1.88 and 4 at 1.89 Å) [CrO₆ octahedron, angles 80 to 100°]. O has 3 Cr (1 at 1.88 and 2 at 1.89 Å). The shortest Cr–Cr distance is 2.89 Å.", "Formation energy: −1.970 eV per atom, from bcc Cr (space group Im-3m) and O₂ molecules.", "Magnetism: ferromagnetic, with a net moment of 2.00 μB per formula unit (μ₀M = 0.837 T). The moments within atomic spheres, whose radii are about 0.4 of each atom's shortest bond and so grow with it, are Cr 1.70, O −0.05 μB.", "This is the lowest state found from 16 collinear starts. On the structure relaxed from parallel spins, rougher runs with fewer k-points give the states these energies in meV per Cr, by the share of Cr–Cr pairs that are opposed: parallel, 0; none at 2.89 Å, 1/4 at 3.43 Å and half at 4.39 Å, +23; none at 2.89 Å, half at 3.43 Å and half at 4.39 Å, +46; half at 2.89 Å, 1/4 at 3.43 Å and none at 4.39 Å, +54; all at 2.89 Å, half at 3.43 Å and half at 4.39 Å, +122. With each relaxed and with the full k-points, the best other state lies 23 meV per Cr higher. The best other state turns over less often than the simplest orders do, as with two layers up and two down, or unevenly, as with one spin in four. The lowest of those simplest orders lies at +91 meV per Cr with the full k-points. The list leaves out further states, from +99 up.", "Band gap (PBEsol): none, so it is a metal. Its electrons could fill whole bands, but these overlap the next by at least 1.32 eV. The density of states at the Fermi level, averaged over about 0.1 eV, is 0.25 per eV per atom. Its spin polarisation is 100%, in favour of the majority spin. It is a half-metal: the minority spin has a gap of 1.55 eV, with the Fermi level 1.04 eV above the gap's lower edge."]}, "run_times": {"this_calculation": ["PBEsol single point, 22 runs: from 1 s (6 atoms, 320 k-points, light settings) to 19 s (12 atoms, 160 k-points, spin-polarised, light settings) on 4 vCPUs, summing to 2.6 min.", "PBEsol single point, 4 runs (spin-polarised): from 8 s (12 atoms, 780 k-points) to 38 s (12 atoms, 768 k-points) on 16 vCPUs, summing to 80 s.", "PBEsol relaxation (6 atoms, 648 k-points, spin-polarised, 7 steps): 29 s on 4 vCPUs (AMD EPYC).", "PBEsol relaxation, 4 runs (spin-polarised): from 18 s (12 atoms, 350 k-points, 6 steps) to 67 s (24 atoms, 168 k-points, 6 steps) on 16 vCPUs, summing to 2.6 min.", "PBEsol single point with band energies, 2 runs (6 atoms, 1,536 k-points, spin-polarised): 7 s (bands at 14 k-points) and 12 s (bands at 354 k-points) on 4 vCPUs (AMD EPYC).", "Together these used 77 vCPU-minutes."]}}